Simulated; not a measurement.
{"formula": "ZrCuGa2", "space_group": "P4/mmm", "property": "Bader charges", "method": {"name": "r²SCAN, with Bader's analysis of the density", "program": "our DFT code", "known_error": "In our tests on over 100 crystals, our DFT code's and VASP's mean charges of an element differed by 0.01 e in the median, and by about 0.3 e at most, in perchlorates, where our DFT code's match a calculation with all the electrons."}, "notes": ["A Bader charge is not an oxidation state: in a salt it's usually smaller, and in an alloy it also counts how the atoms share the space.", "Our own script averages the atoms' charges, and gives any maximum of the density on a bond between two like atoms of a non-metal or metalloid to those atoms.", "Electrons between the atoms, as in an electride, count as an atom's unless the density has a maximum there."], "structure": {"cell": {"a": 4.025, "c": 3.948}, "sites": [["Zr", "1a", 0, 0, 0], ["Cu", "1c", 0.5, 0.5, 0], ["Ga", "2e", 0, 0.5, 0.5]], "relaxed_in": "r²SCAN", "starting_structure": "a calculated one from the Alexandria database"}, "values": {"mean_charges_e": {"Zr": 1.37, "Cu": -0.47, "Ga": -0.45}, "mean_basin_volumes_Å3": {"Zr": 14.2, "Cu": 15.2, "Ga": 17.3}}, "ground_state": {"method": "r²SCAN", "program": "our DFT code", "energy_above_hull_meV_per_atom": 23, "magnetic_order": "none"}, "run_times": {"this_property": ["Our DFT code, r²SCAN single point with Bader charges (4 atoms, 3,168 k-points): 19 s on 4 vCPUs (AMD EPYC)."]}}